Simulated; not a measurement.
{"formula": "Co3Ga", "space_group": "P6_3/mmc", "property": "optical response and colour of a metal", "method": {"name": "r²SCAN", "program": "dft", "known_error": "In our tests on 21 metals, its reflectance near 633 nm missed the measured one by 4 percentage points in the median, but by 19 to 28 in copper, TiN and AuAl₂, and in an earlier test by 38 in VN."}, "notes": ["The spectrum is that of independent particles, without local fields or spin–orbit coupling. The free electrons' damping isn't calculated, but taken as 0.1 eV. The transitions between bands are smeared by 0.1 eV, and their lifetimes, which would smooth peaks and dips, are left out.", "A reflectance is a flat surface's at normal incidence, and the colour is that of its mirror reflection in daylight. They and ε are means over polarisations. The film is free-standing and has that mean ε, and the sunlight is AM1.5G. The sphere is far smaller than the wavelength, and a value for a range is a mean over photon energy.", "These are the figures of the magnetic order that is given, and can change much with that order. The plasma energy and colour can be far off if the moments are false.", "The lowest plasmon is taken as the first energy at which ε₁ rises through zero with an ε₂ under 2, or under 5 if that zero is sharp. The strongest peak of energy loss can lie far higher. Over 8 eV ε₁ often grazes zero, so the plasmon can be many eV wide, and another zero could have counted. Its energy hasn't been tested against measurement.", "The remaining notes are on the crystal's structure and ground state.", "r²SCAN puts the magnetic metals Cr, Fe and Co too low in energy beside many of their compounds, so one that has been made can seem unstable, most of all where that element is among its competing phases.", "r²SCAN can give a metal moments that are too large, or that the real one lacks, and can choose the wrong order."], "caution": "The crystal's structure or ground state is in some doubt; see the notes after the results.", "values": {"unscreened_plasma_energy_of_free_electrons_eV": 5.9, "least_unscreened_plasma_energy_over_polarisations_eV": 5.42, "polarisation_of_plasmon_and_onset": "along c", "lowest_plasmon_eV": 14.85, "interband_onset_eV": null, "reflectance_percent": {"450 nm": 57, "550 nm": 64, "633 nm": 67, "650 nm": 68}, "permittivity_at_633_nm": {"ε1": -11, "ε2": 19}, "interband_ε2": {"0.5 eV": 77, "0.75 eV": 53, "1 eV": 29, "1.25 eV": 29, "1.5 eV": 22, "2 eV": 18, "3 eV": 12, "5 eV": 5.9}, "plasmonic_quality_−ε1/ε2_at_633_nm": 0.6, "colour_CIELAB": {"L*": 84, "a*": -1, "b*": 7, "C*": 7}, "sunlight_absorbed_by_an_opaque_piece_percent": 31, "daylight_through_a_10_nm_film_percent": 24, "width_of_hyperbolic_range_eV": 0.0, "absorption_of_a_small_sphere_in_water_um2_per_um3": {"400 to 700 nm": 18, "700 to 1350 nm": 4.1}, "mean_interband_ε2_from_800_to_2500_nm": 39}, "structure": {"cell": {"a": 5.035, "c": 4.147}, "sites": [["Co", "6h", 0.8343, 0.6686, 0.25], ["Ga", "2c", "1/3", "2/3", 0.25]], "relaxed_in": "r²SCAN", "starting_structure": "a calculated one from the Materials Project"}, "ground_state": {"method": "r²SCAN", "program": "dft", "energy_above_hull_meV_per_atom": 82, "magnetic_order": "ferromagnetic"}, "notes_on_the_results": {"notes": ["The free electrons' plasma energy is 5.90 eV (5.4 across c and 6.8 along c). The plasmon is given for light polarised along c, where the crystal conducts best. That polarisation's ε₁ first rises through zero at 4.85 eV, but with an ε₂ of 5.9 that is too damped to count as a plasmon. The lowest zero that is sharp, or has little loss, is the plasmon at 14.85 eV.", "Up to 8 eV, the mean ε₂ of the transitions between bands has a local peak of 8.3 at 5.8 eV. For light polarised along c, the ε₂ of the transitions between bands is already over 1 at 0.3 eV, the lowest energy that is looked at, so no onset is given. A clear window, in which it stays under 1 just above the plasmon, is looked for only where the plasmon lies under 5 eV.", "At 633 nm, depending on the polarisation, it reflects 66% across c and 69% along c, a contrast of 3 points.", "Between 0.5 and 5 eV, a small sphere of it in water absorbs with its most prominent peak at 4.56 eV, where its cross-section for each volume is 70 μm² per μm³ and ε is −0.95 + 5.7i for the polarisation that absorbs most. The sphere's plasmon needs ε₁ near −3.5 and a small ε₂.", "From 5.85 eV to 6.70 eV, ε₁ is negative for one polarisation and positive for another, and that is the widest of several such stretches. But to count as hyperbolic it has to be larger in size than ε₂ in both, and no such range is 0.05 eV wide. Within that stretch it comes nearest at 6.52 eV, where ε is −1.6 + 6.2i across c and 0.93 + 7.2i along c.", "The remaining notes are on the crystal's structure and ground state.", "The search of magnetic orders also led to another form, with space group Cmcm and 11.41 Å³ per atom, which is 3 meV per atom lower.", "Another structure of this formula, one built by analogy with a form of Fe₃Ga, in space group Fm-3m, lies 71 meV per atom below the crystal."]}, "run_times": {"this_property": ["r²SCAN single point with independent-particle optics (8 atoms, 1,200 k-points, 133 bands, k·p interpolation between the k-points, spin-polarised): 2.6 min on 4 vCPUs (AMD EPYC)."]}}